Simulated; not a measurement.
{"formula": "Li2ZrF6", "space_group": "P-31m", "property": "phonon spectrum", "method": {"name": "harmonic phonons by finite displacements in r²SCAN", "program": "The DFT code for the forces and phonopy 4.13 for the interpolation, with our own scripts for the force constants and sums", "known_error": "In our tests of r²SCAN on insulators without moments, the highest optical frequency at Γ, without any longitudinal shift, was typically 1.3% from the measured one (91 crystals) and the entropy at 298 K 1.2% (62), with nine in ten within about 6 and 4%, but one soft polar mode was 30% too low."}, "notes": ["The force constants are from frozen waves at 8 distinct wavevectors, on a superlattice that is at least 13 Å across.", "The LO–TO splitting is from Born charges and ε∞ found by perturbation theory with r²SCAN.", "The optical frequencies at Γ are without the shift of the longitudinal modes.", "The sums over the modes are given whether or not the crystal survives to each temperature, and leave out anharmonicity and thermal expansion.", "An instability between the calculated wavevectors could be missed, as could a weak one to a uniform strain.", "The Debye temperature is that of a Debye spectrum with the same mean frequency, and can lie far from the usual one, which rests on the sound waves.", "The dispersion's lines are in the reciprocal axes of the conventional cell, and run from Γ up to the wave that doubles the primitive cell. A point with * is interpolated, which is least sure for the lowest branches, and can make a real mode imaginary. At ζ = 0 the longitudinal modes have their shift for that direction.", "The remaining notes are on the crystal's structure and ground state.", "The gap of a halide in r²SCAN is typically 25 to 35% too narrow, by our tests."], "structure": {"cell": {"a": 4.951, "c": 4.642}, "sites": [["Li", "2c", "1/3", "2/3", 0], ["Zr", "1b", 0, 0, 0.5], ["F", "6k", 0.3304, 0, 0.2431]], "relaxed_in": "r²SCAN", "starting_structure": "a measured one from the Crystallography Open Database"}, "values": {"has_imaginary_modes": false, "highest_frequency_cm-1": 634, "optical_frequencies_at_gamma_cm-1": [165, 169, 169, 175, 175, 209, 240, 240, 249, 249, 270, 285, 298, 320, 320, 342, 390, 390, 450, 450, 482, 482, 494, 579], "highest_longitudinal_frequency_at_gamma_cm-1": 634, "frequencies_at_zone_boundary_cm-1": {"L": [82, 116, 128, 136, 165, 165, 167, 174, 182, 198, 229, 242, 243, 279, 294, 306, 330, 344, 351, 382, 416, 456, 464, 506, 518, 554, 578], "M": [92, 111, 124, 136, 148, 170, 171, 195, 208, 208, 238, 246, 250, 253, 295, 308, 310, 331, 342, 388, 417, 447, 457, 519, 523, 588, 593], "A": [103, 103, 133, 133, 147, 147, 158, 217, 219, 219, 233, 253, 256, 277, 277, 287, 325, 325, 379, 379, 442, 442, 464, 492, 492, 597, 613]}, "dispersion_cm-1": {"(ζ, 0, 0)": {"ζ = 0": [0, 0, 0, 165, 169, 169, 175, 196, 209, 240, 243, 249, 249, 270, 285, 298, 320, 342, 390, 390, 390, 450, 482, 482, 494, 579, 626], "ζ = 1/4*": [57, 74, 97, 152, 166, 166, 183, 195, 208, 221, 229, 240, 247, 275, 294, 297, 314, 337, 356, 395, 413, 444, 472, 500, 508, 579, 612], "ζ = 1/2": [92, 111, 124, 136, 148, 170, 171, 195, 208, 208, 238, 246, 250, 253, 295, 308, 310, 331, 342, 388, 417, 447, 457, 519, 523, 588, 593]}, "(ζ, ζ, 0)": {"ζ = 0": [0, 0, 0, 165, 169, 169, 175, 196, 209, 240, 243, 249, 249, 270, 285, 298, 320, 342, 390, 390, 390, 450, 482, 482, 494, 579, 626], "ζ = 1/3*": [106, 106, 121, 136, 136, 136, 184, 191, 226, 226, 237, 237, 264, 264, 274, 304, 318, 318, 364, 364, 420, 447, 447, 507, 569, 569, 593], "ζ = 1/2": [92, 111, 124, 136, 148, 170, 171, 195, 208, 208, 238, 246, 250, 253, 295, 308, 310, 331, 342, 388, 417, 447, 457, 519, 523, 588, 593]}, "(0, 0, ζ)": {"ζ = 0": [0, 0, 0, 169, 169, 175, 175, 205, 209, 240, 240, 249, 249, 270, 285, 298, 320, 320, 390, 390, 450, 450, 460, 482, 482, 579, 634], "ζ = 1/4*": [68, 68, 98, 152, 152, 164, 164, 214, 218, 225, 225, 264, 269, 269, 280, 284, 320, 320, 387, 387, 443, 443, 463, 488, 488, 585, 625], "ζ = 1/2": [103, 103, 133, 133, 147, 147, 158, 217, 219, 219, 233, 253, 256, 277, 277, 287, 325, 325, 379, 379, 442, 442, 464, 492, 492, 597, 613]}}, "density_of_states": {"bin_width_cm-1": 40, "percent_of_modes": [0, 1, 7, 11, 12, 10, 10, 10, 7, 6, 3, 7, 6, 2, 5, 1]}, "mean_frequency_cm-1": 298, "mean_frequency_by_element_cm-1": {"Li": 352, "Zr": 231, "F": 291}, "debye_temperature_of_the_mean_frequency_K": 571, "widest_gap_cm-1": 0, "zero_point_energy_meV_per_atom": 55.4, "vibrational_free_energy_meV_per_atom": {"50 K": 55, "100 K": 54, "200 K": 44, "298 K": 26, "600 K": -69, "1000 K": -251}, "vibrational_entropy_J_per_K_mol_atoms": {"50 K": 1.1, "100 K": 4.9, "200 K": 14.0, "298 K": 21.6, "600 K": 37.3, "1000 K": 49.6}, "isochoric_heat_capacity_J_per_K_mol_atoms": {"50 K": 2.8, "100 K": 9.0, "200 K": 17.1, "298 K": 20.6, "600 K": 23.7, "1000 K": 24.5}, "isochoric_specific_heat_at_298_K_J_per_g_K": 0.847, "mean_on_site_force_constant_N_per_m": {"Li": 54, "Zr": 460, "F": 119}, "rms_displacement_along_one_axis_at_298_K_Å": {"Li": 0.12, "Zr": 0.077, "F": 0.104}, "rms_displacement_along_one_axis_at_0_K_Å": {"Li": 0.087, "Zr": 0.036, "F": 0.063}, "rms_displacement_by_axis_at_298_K_Å": {"Li": {"c": 0.127, "perpendicular to c": 0.116}, "Zr": {"c": 0.069, "perpendicular to c": 0.08}, "F": {"c": 0.105, "perpendicular to c": 0.104}}}, "ground_state": {"method": "r²SCAN", "program": "dft", "energy_above_hull_meV_per_atom": 0, "magnetic_order": "none"}, "notes_on_the_results": {"notes": ["The zone's boundary is listed only where a wave doubles the cell. The softest mode there has 67% of its kinetic energy on Zr and 26% on F, and moves the atoms mostly perpendicular to c. Zr moves furthest.", "The spectrum has no gap wider than 6 cm⁻¹."]}, "run_times": {"this_property": ["r²SCAN single point, 9 runs (9 atoms, 192 k-points): 5 to 10 s each on 4 vCPUs (AMD EPYC), summing to 82 s.", "r²SCAN single point, 45 runs: from 5 s (18 atoms, 96 k-points) to 26 s (54 atoms, 32 k-points) on 16 vCPUs, summing to 9.3 min.", "r²SCAN DFPT permittivity and Born charges with their ground state (9 atoms, 5×5×5 k-mesh, further k-points of its own for the field's response): 6 s on 4 vCPUs (AMD EPYC).", "phonopy, phonon spectrum and thermal properties from given force constants (9 atoms): 4 s on 4 vCPUs (AMD EPYC).", "phonopy, phonon density of states from given force constants (9 atoms): 2 s on 4 vCPUs (AMD EPYC).", "phonopy, phonon dispersion from given force constants (9 atoms): 1 s on 4 vCPUs (Intel Xeon).", "Together these used 2.6 vCPU-hours."]}}